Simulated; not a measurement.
{"reaction": "In(nBu)Cl2 → InHCl2 + C4H8", "what": "β-Hydride elimination from nBu in butyldichloroindium, in the gas", "ligands": {"nBu": "butyl"}, "about": "Each species is calculated as one uncharged molecule in vacuum, in its lowest form found, whatever its form in a real solid, liquid or vapour. Molecules are chosen to fill series, and some have never been made.", "series": ["β-Hydride elimination from nBu in M(nBu)Cl2, in the gas", "β-Hydride elimination from X in InCl2X, in the gas"], "method": {"program": "The DFT code, in Gaussian basis sets, with all electrons and scalar relativity (X2C).", "structures": "Shapes, conformers and spins were searched with the learned potential OrbMol-v2. The lowest few of each spin were then relaxed in PBE0-D3(BJ), which also gave the harmonic vibrations. That used x2c-TZVPPall on C and H, and the energies' basis on other atoms.", "energies": "Single points on those structures, each with a search for lower electronic states, in x2c-TZVPPall (quadruple zeta from K on) with added diffuse functions, and with no counterpoise correction. Open shells are unrestricted, and so is a singlet where that lowers it. Each species has the spin that is lowest in ωB97M-V, which is the main method. ωB97M(2) is a double hybrid.", "CCSD(T)": "On restricted Hartree–Fock orbitals, in x2c-TZVPPall, plus MP2's change on going to x2c-QZVPPall with added diffuse functions. Hf to Hg instead have cc-pwCVTZ-PP and cc-pwCVQZ-PP, with core potentials. The valence is correlated, with any shells just under it, and the rest is frozen. It isn't extrapolated to a complete basis.", "thermal_terms": "An ideal gas at 1 bar, of rigid rotors with PBE0-D3(BJ)'s unscaled harmonic vibrations. The entropy of modes under about 100 cm⁻¹ is damped by Grimme's formula. Only one conformer counts, so entropies and free energies of floppy molecules are rough. All the methods share these terms, and the spin–orbit shift.", "charges_and_bond_orders": "Intrinsic charges and spin populations come from the DFT code's own form of intrinsic atomic orbitals, and bond orders are Wiberg–Mayer indices in similar orbitals.", "spin_orbit_coupling": "Its shift is that of self-consistent two-component PBE0, in a triple-zeta basis with spin–orbit core potentials on heavy atoms. A light degenerate radical has its first-order lowering instead, and a free F, Cl or Br atom has its hydride's shift plus that lowering (an atom's from the DFT code's built-in PBE atom)."}, "check_against_measurements": "This kind of step is unchecked, as the check had no such case. On 16 measured enthalpies of reductive elimination (of H2, CH4, SiH4 or a halogen, mostly from groups 13 and 14), ωB97M-V is off by a mean of 11 kJ/mol (3.7%), and passes the marks that were set beforehand.", "check_of_the_search": "Of 139 random reactions that were searched again, with 2.5 times the effort and other random starts, 0 of 263 species and 2 of 32 saddles came out over 4 kJ/mol lower. The largest fall in a barrier was 41 kJ/mol (13%). The reaction enthalpies moved by a mean of 0.1 kJ/mol (0.04%). That leaves out 1 whose repeat hadn't ended.", "products_less_reactants": {"enthalpy_at_298_K_kJ_per_mol": {"ωB97M-V": 108.4, "PBE0-D3(BJ)": 121.3, "r²SCAN-D4": 113.3, "ωB97M(2)": 113.1, "CCSD(T)": 112.1}, "agreement": "The 5 values agree on its sign. They span 13 kJ/mol, or 12% of ωB97M-V's.", "its_parts_kJ_per_mol": {"ωB97M-V electronic energy": 126.8, "spin–orbit shift": 0.0, "PBE0-D3(BJ) zero-point energy": -18.5, "heating to 298 K": 0.1}, "PBE0-D3(BJ)_entropy_at_298_K_J_per_mol_K": 159, "ωB97M-V_Gibbs_energy_at_1_bar_kJ_per_mol": {"298 K": 61, "500 K": 25, "700 K": -11}, "D3(BJ)_dispersion's_part_of_PBE0's_value_kJ_per_mol": 11.5}, "barrier": {"path": "One step, in the reactant's spin, in which a hydrogen moves from the ligand's β carbon to the centre, through a four-membered ring. No other mechanism was searched, and one may be faster.", "search": "It's the lowest found in 24 tries with the learned potential OrbMol-v2, refined in PBE0-D3(BJ). It was followed downhill to both sides in PBE0-D3(BJ) too.", "check_against_measurements": "This reaction counts as unchecked, as the check had too few cases like it. A check on 9 measured activation energies (of β-hydride elimination from alkyls of B, Al and Ga, and of the decay of SiH4, Si2H6 and GeH4) missed its marks, as only 5 gave a saddle in PBE0. With ωB97M-V added for such saddles, 9 of the same cases give one, and ωB97M-V is off by a mean of 10 kJ/mol (6.3%), and most on Si2H6, whose saddle lies under its products. Its changes between like molecules are 83% off, and too few are clear for a verdict.", "from_the_separate_reactants_to_the_saddle_without_tunnelling": {"enthalpy_at_298_K_kJ_per_mol": {"ωB97M-V": 185.5, "PBE0-D3(BJ)": 185.3, "r²SCAN-D4": 176.4, "ωB97M(2)": 187.6, "CCSD(T)": 190.6}, "agreement": "The 5 values agree on its sign. They span 14 kJ/mol, or 8% of ωB97M-V's.", "its_parts_kJ_per_mol": {"ωB97M-V electronic energy": 202.8, "spin–orbit shift": 0.0, "PBE0-D3(BJ) zero-point energy": -16.0, "heating to 298 K": -1.2}, "PBE0-D3(BJ)_entropy_at_298_K_J_per_mol_K": -14, "ωB97M-V_Gibbs_energy_at_1_bar_kJ_per_mol": {"298 K": 190, "500 K": 191, "700 K": 193}, "D3(BJ)_dispersion's_part_of_PBE0's_value_kJ_per_mol": -2.0}, "saddle_in_PBE0-D3(BJ)": {"imaginary_wavenumber_cm⁻¹": 920, "breaking": [{"bond": "C–H", "length_Å": 1.719, "order": 0.31}, {"bond": "In–C", "length_Å": 2.259, "order": 0.52}], "forming": [{"bond": "In–H", "length_Å": 1.854, "order": 0.49}], "moving_hydrogen's_intrinsic_charge_e": -0.15, "centre's_intrinsic_charge_e": 0.9, "atoms_Å": "In 0.000 0.000 0.000; C 2.017 1.246 3.443; C 1.481 2.057 2.282; C 0.118 1.683 1.799; C -0.380 2.158 0.548; H 1.315 1.239 4.280; H 2.197 0.212 3.146; H 2.958 1.665 3.800; H 2.178 2.057 1.440; H 1.373 3.110 2.578; H -0.611 1.459 2.573; H 0.440 -0.005 1.801; H 0.286 2.775 -0.044; H -1.438 2.375 0.475; Cl 1.987 -0.183 -1.197; Cl -1.900 -1.260 -0.419"}}, "rates": {"method": "Transition-state theory for this one path, with no tunnelling or recrossing. It's capped where the step or its reverse would outrun the collisions of hard spheres 5 Å across. It's the forward rate alone, in the high-pressure limit, so a small molecule at a reactor's pressure can be far slower, and a surface far faster. The rates aren't checked against measurements, and an error of 10 kJ/mol changes one 8-fold at 300 °C. The methods share their entropies, whose error can be tenfold too, and isn't in the spread.", "200 °C": {"log10_of_the_rate_per_s": {"ωB97M-V": -8.1, "PBE0-D3(BJ)": -8.1, "r²SCAN-D4": -7.1, "ωB97M(2)": -8.3, "CCSD(T)": -8.7}, "spread_across_methods_in_powers_of_ten": 1.6, "in_ωB97M-V": {"set_by": "the saddle", "ΔH_kJ_per_mol": 186, "log10_of_the_prefactor_of_exp(−ΔH/RT)_per_s": 12.4}}, "300 °C": {"log10_of_the_rate_per_s": {"ωB97M-V": -4.4, "PBE0-D3(BJ)": -4.4, "r²SCAN-D4": -3.6, "ωB97M(2)": -4.6, "CCSD(T)": -4.9}, "spread_across_methods_in_powers_of_ten": 1.3, "in_ωB97M-V": {"set_by": "the saddle", "ΔH_kJ_per_mol": 186, "log10_of_the_prefactor_of_exp(−ΔH/RT)_per_s": 12.5}}, "400 °C": {"log10_of_the_rate_per_s": {"ωB97M-V": -1.8, "PBE0-D3(BJ)": -1.8, "r²SCAN-D4": -1.1, "ωB97M(2)": -2.0, "CCSD(T)": -2.2}, "spread_across_methods_in_powers_of_ten": 1.1, "in_ωB97M-V": {"set_by": "the saddle", "ΔH_kJ_per_mol": 186, "log10_of_the_prefactor_of_exp(−ΔH/RT)_per_s": 12.6}}}, "species": [{"species": "In(nBu)Cl2", "name": "butyldichloroindium", "formula": "C4H9Cl2In", "spin": "singlet", "starts_relaxed": {"by the learned potential": 40, "by DFT, until clearly higher": 3}, "in_PBE0-D3(BJ)": {"bonds_to_the_centre": [{"ligand": "nBu", "count": 1, "distances_Å": {"In–C": 2.146}, "bond_order": 0.85, "relaxed_force_constant_N_per_m": 187, "ligand's_intrinsic_charge_e": -0.18}, {"ligand": "Cl", "count": 2, "distances_Å": {"In–Cl": 2.327}, "bond_order": 0.9, "relaxed_force_constant_N_per_m": 200, "ligand's_intrinsic_charge_e": -0.38}], "angles_degrees": {"C–In–Cl": [121, 127], "Cl–In–Cl": [111]}, "centre's_charge_e": {"intrinsic": 0.96, "Bader": 1.43}, "dipole_moment_D": 4.38, "highest_filled_level_eV": -8.1, "orbital_gap_eV": 6.51, "zero_point_energy_kJ_per_mol": 325.3, "entropy_at_298_K_J_per_mol_K": 446, "strongest_harmonic_infrared_bands_[cm⁻¹,km/mol]": [[347, 37], [360, 82], [2986, 41], [3023, 35], [3048, 35]], "atoms_Å": "In 0.000 0.000 0.000; C 1.389 0.694 4.512; C 1.092 0.978 3.051; C -0.385 1.204 2.773; C -0.683 1.545 1.324; H 1.080 1.530 5.144; H 0.854 -0.196 4.852; H 2.454 0.526 4.678; H 1.447 0.131 2.447; H 1.661 1.853 2.717; H -0.744 2.021 3.410; H -0.946 0.314 3.075; H -0.187 2.465 1.007; H -1.752 1.665 1.135; Cl 0.797 0.253 -2.172; Cl -0.003 -2.244 0.646"}}, {"species": "InHCl2", "name": "dichlorohydridoindium", "formula": "HCl2In", "spin": "singlet", "starts_relaxed": {"by the learned potential": 16, "by DFT, until clearly higher": 3}, "in_PBE0-D3(BJ)": {"bonds_to_the_centre": [{"ligand": "H", "count": 1, "distances_Å": {"In–H": 1.695}, "bond_order": 0.89, "relaxed_force_constant_N_per_m": 211, "ligand's_intrinsic_charge_e": -0.16}, {"ligand": "Cl", "count": 2, "distances_Å": {"In–Cl": 2.314}, "bond_order": 0.92, "relaxed_force_constant_N_per_m": 215, "ligand's_intrinsic_charge_e": -0.38}], "angles_degrees": {"Cl–In–Cl": [112], "Cl–In–H": [124]}, "centre's_charge_e": {"intrinsic": 0.91, "Bader": 1.44}, "dipole_moment_D": 2.55, "highest_filled_level_eV": -8.94, "orbital_gap_eV": 6.95, "zero_point_energy_kJ_per_mol": 21.4, "entropy_at_298_K_J_per_mol_K": 312, "strongest_harmonic_infrared_bands_[cm⁻¹,km/mol]": [[360, 161], [378, 42], [465, 40], [1901, 87]], "atoms_Å": "In 0.000 0.000 0.000; H -1.133 -0.720 -1.036; Cl 2.252 -0.532 0.026; Cl -0.516 1.632 1.557"}}, {"species": "C4H8", "name": "1-butene", "formula": "C4H8", "smiles": "C=CCC", "spin": "singlet"}], "run_times": ["search over shapes, conformers and spins, with the learned potential OrbMol-v2, 3 runs (4 to 16 atoms): 15 to 100 s each on 4 vCPUs (AMD EPYC).", "PBE0-D3(BJ) relaxations and vibrations, in the DFT code (16 atoms): 409 s on 8 vCPUs (AMD EPYC).", "single points in four functionals, with PBE0's charges and bond orders, in the DFT code, 2 runs (16 atoms): 138 to 140 s each on 8 vCPUs (AMD EPYC).", "PBE0-D3(BJ) relaxations and vibrations, in the DFT code, 2 runs (4 to 12 atoms): 38 to 104 s each on 4 vCPUs (AMD EPYC).", "single points in four functionals, with PBE0's charges and bond orders, in the DFT code, 2 runs (4 to 12 atoms): 33 to 60 s each on 4 vCPUs (AMD EPYC).", "PBE0 single points without and with spin–orbit coupling, in the DFT code, 2 runs (16 atoms): 15 to 22 s each on 8 vCPUs (AMD EPYC).", "CCSD(T) in a triple-zeta basis, and MP2 in a quadruple-zeta one, in the DFT code, 2 runs (16 atoms): 286 to 301 s each on 16 vCPUs (AMD EPYC).", "PBE0 single points without and with spin–orbit coupling, in the DFT code, 2 runs (4 to 12 atoms): 5 to 7 s each on 4 vCPUs (AMD EPYC).", "CCSD(T) in a triple-zeta basis, and MP2 in a quadruple-zeta one, in the DFT code, 2 runs (4 to 12 atoms): 13 to 26 s each on 8 vCPUs (AMD EPYC).", "search for the saddle point, with the learned potential OrbMol-v2 (16 atoms): 216 s on 4 vCPUs (AMD EPYC).", "PBE0-D3(BJ) saddle search and vibrations, in the DFT code (16 atoms): 423 s on 8 vCPUs (AMD EPYC)."]}